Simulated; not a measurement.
{"material": "amorphous Al₇₅Mg₂₅ oxide", "family": "silicate glasses and oxynitrides", "design": {"base": "Al", "second": "Mg", "second_percent": 25, "third": null, "third_percent": 0, "fourth": null, "fourth_percent": 0, "nitrogen": 0}, "nominal_atomic_percent": {"Al": 31.58, "Mg": 10.53, "O": 57.89}, "method": "One cell of this glass, which learned potentials quenched from the melt and DFT then relaxed. One cell's values scatter about the glass's. Springs kept the hot anions from pairing. So fast a quench leaves more disorder than a real glass has, and the composition may really crystallise or unmix. VASP then calculated the cells in r²SCAN+rVV10 at one k-point, without spin. A cell counts as relaxed if no force is over 0.15 eV/Å. A learned potential proposes how the ions follow a strain or a field, and directions in which it slides are pinned. That can leave one cell's modulus a fifth too high. The moduli are Voigt's averages, an upper bound. Neighbours are counted within 1.32 times the cation's usual distance to its three nearest anions, and their means are over the cations. The mean bond length averages each kind of bond's median. The formation energy is from the elements' crystals and molecules, whose runs had their own cutoff and k-meshes, with no correction. The electrons' responses are plain r²SCAN's. The spectrum is of independent electrons on a finer mesh, with the empty bands raised by HSE06's shift. Tauc's line is fitted where α is 30,000 to 200,000 per cm, and no gap is given where it ends well below the cells' lowest transitions. The index is at 633 nm, from ε∞ in a finite field, with that spectrum's dispersion.", "check_against_measurements": {"summary": "Against measurements on dense films and bulk glasses of oxides and oxynitrides, this method's mean error, and its root-mean-square error in a change, were: density 1% low and 5% (45 cases); Young's modulus 18% low and 21% (29 cases); index 1% high and 3% (34 cases); dielectric constant κ 3% low and 37% (76 cases); Tauc gap 13% low and 23% (31 cases, and 1 with no value). Over amorphous materials of all sorts, they were 1% high and 2% for 50 bond lengths, and 1% high and 13% for 53 coordination numbers. No formation energy or thermal conductivity was compared.", "properties": {"density": {"bar": "met", "least_change_taken_as_resolved": "12%"}, "Young's modulus": {"bar": "missed, with an error in a change of 21% (23% among films), against a bar of 11% and 64% for predicting no change", "least_change_taken_as_resolved": "26%"}, "refractive index": {"bar": "missed, with an error in a change of 4.1% among films, against a bar of 3.5% and 19% for predicting no change", "least_change_taken_as_resolved": "7%"}, "dielectric constant κ": {"bar": "missed, with an error in a change of 37% (45% among films), against a bar of 15% and 90% for predicting no change", "least_change_taken_as_resolved": "45%"}, "Tauc gap": {"bar": "missed, with an error in a change of 23%, against a bar of 9% and 39% for predicting no change", "least_change_taken_as_resolved": "26%"}, "mean bond length": {"bar": "missed, with an error in a change of 2.7% among films, against a bar of 2% and 22% for predicting no change", "least_change_taken_as_resolved": "4%"}, "mean coordination number": {"bar": "missed, with an error in a change of 13% (15% among films), against a bar of 10% and 69% for predicting no change", "least_change_taken_as_resolved": "17%"}}}, "atoms_in_the_cell": {"Al": 32, "Mg": 11, "O": 59}, "density_g_per_cm3": 3.016, "youngs_modulus_gpa": 147.531, "mean_coordination": 4.628, "mean_bond_length_angstrom": 1.864, "formation_energy_ev_per_atom": -3.155, "bulk_modulus_gpa": 112.995, "shear_modulus_gpa": 57.522, "failures": [], "structure_from_the_learned_potential": {"cubic_cell_side_angstrom": 10.462, "positions_angstrom": {"Al": [[6.055, 8.02, 1.027], [4.772, 1.907, 6.448], [7.174, 4.448, 3.608], [0.017, 0.646, 6.262], [10.096, 3.787, 10.197], [7.304, 8.091, 8.492], [8.019, 10.321, 9.895], [4.455, 9.326, 6.917], [3.918, 4.382, 8.114], [10.372, 0.845, 0.873], [2.826, 0.289, 0.875], [8.191, 5.909, 0.67], [1.037, 8.992, 2.674], [5.303, 4.812, 0.863], [2.207, 7.296, 8.453], [3.53, 5.764, 5.573], [10.238, 9.513, 8.467], [9.709, 6.534, 2.894], [6.345, 4.065, 6.684], [1.148, 4.092, 8.015], [8.705, 2.484, 7.945], [6.972, 0.044, 2.608], [8.752, 5.654, 8.123], [7.835, 1.729, 4.962], [2.894, 7.645, 1.192], [4.088, 5.458, 3.163], [7.764, 2.467, 0.435], [8.945, 9.105, 4.57], [7.909, 6.48, 5.84], [1.371, 0.988, 3.508], [0.577, 5.72, 5.581], [1.993, 2.833, 1.429]], "Mg": [[2.806, 8.119, 4.511], [4.822, 2.479, 2.439], [2.741, 5.101, 0.045], [2.487, 1.091, 8.46], [2.067, 3.114, 4.933], [9.893, 3.631, 2.965], [0.07, 6.943, 9.965], [5.867, 8.145, 4.284], [4.711, 2.541, 9.853], [4.759, 9.369, 9.443], [3.964, 0.349, 4.081]], "O": [[6.115, 3.065, 0.743], [8.032, 0.139, 4.09], [7.608, 0.672, 1.085], [0.016, 5.383, 3.942], [8.948, 1.65, 6.391], [8.437, 6.825, 9.51], [3.061, 4.652, 4.283], [3.75, 2.065, 5.059], [1.12, 4.147, 0.599], [5.175, 3.018, 7.833], [2.631, 3.082, 8.403], [9.941, 8.233, 3.351], [6.802, 8.939, 10.155], [5.636, 0.934, 3.193], [0.949, 1.503, 5.126], [1.178, 2.758, 2.998], [5.545, 4.423, 2.845], [8.477, 9.424, 8.311], [4.71, 5.067, 6.653], [4.584, 4.744, 9.691], [2.095, 6.935, 10.242], [3.932, 0.651, 10.015], [4.463, 9.198, 5.173], [7.268, 6.629, 7.435], [7.705, 7.866, 4.86], [5.885, 8.937, 7.801], [6.533, 8.778, 2.525], [8.376, 4.256, 0.029], [1.52, 1.427, 0.351], [9.549, 2.431, 0.993], [4.093, 0.54, 7.289], [3.027, 1.15, 2.421], [3.381, 8.498, 8.058], [0.771, 0.354, 7.828], [7.849, 1.611, 9.255], [0.163, 0.179, 2.473], [2.066, 6.765, 5.785], [6.407, 2.394, 5.804], [8.219, 5.471, 2.634], [3.625, 3.388, 1.133], [9.793, 6.574, 1.179], [4.469, 6.744, 4.33], [10.294, 2.842, 8.655], [7.892, 4.061, 7.659], [9.953, 9.521, 5.868], [3.881, 5.968, 1.522], [9.53, 6.121, 6.448], [2.479, 5.524, 8.162], [7.028, 5.058, 5.249], [1.944, 9.268, 1.083], [6.438, 6.285, 0.834], [2.06, 7.479, 2.771], [2.059, 9.821, 3.948], [8.162, 2.972, 3.73], [9.805, 10.123, 10.199], [4.402, 8.458, 0.702], [0.586, 7.992, 8.423], [10.372, 5.204, 8.913], [1.068, 4.182, 6.269]]}}, "structure_relaxed_by_dft": {"cubic_cell_side_angstrom": 10.453, "positions_angstrom": {"Al": [[6.043, 8.016, 1.027], [4.772, 1.9, 6.458], [7.163, 4.443, 3.601], [0.023, 0.645, 6.258], [10.087, 3.777, 10.186], [7.296, 8.079, 8.48], [8.01, 10.311, 9.879], [4.444, 9.317, 6.915], [3.918, 4.386, 8.108], [10.366, 0.834, 0.863], [2.829, 0.281, 0.875], [8.187, 5.908, 0.671], [1.029, 8.982, 2.668], [5.305, 4.81, 0.861], [2.202, 7.287, 8.444], [3.527, 5.764, 5.572], [10.223, 9.497, 8.446], [9.707, 6.525, 2.893], [6.342, 4.062, 6.682], [1.148, 4.086, 8.013], [8.7, 2.477, 7.934], [6.967, 0.047, 2.605], [8.744, 5.645, 8.118], [7.829, 1.725, 4.958], [2.885, 7.635, 1.186], [4.081, 5.46, 3.16], [7.758, 2.461, 0.433], [8.937, 9.096, 4.574], [7.896, 6.466, 5.835], [1.369, 0.99, 3.505], [0.576, 5.716, 5.579], [1.999, 2.824, 1.425]], "Mg": [[2.799, 8.117, 4.507], [4.822, 2.481, 2.42], [2.745, 5.092, 0.051], [2.47, 1.096, 8.474], [2.066, 3.114, 4.933], [9.887, 3.627, 2.968], [0.069, 6.937, 9.956], [5.861, 8.147, 4.285], [4.716, 2.541, 9.835], [4.759, 9.371, 9.431], [3.959, 0.361, 4.079]], "O": [[6.114, 3.065, 0.743], [8.017, 0.135, 4.096], [7.604, 0.669, 1.08], [0.021, 5.37, 3.94], [8.944, 1.646, 6.382], [8.431, 6.82, 9.5], [3.062, 4.648, 4.284], [3.738, 2.058, 5.078], [1.122, 4.135, 0.591], [5.175, 3.019, 7.833], [2.634, 3.082, 8.409], [9.931, 8.225, 3.354], [6.799, 8.928, 10.146], [5.623, 0.936, 3.179], [0.95, 1.504, 5.121], [1.176, 2.755, 2.989], [5.539, 4.43, 2.835], [8.46, 9.42, 8.292], [4.71, 5.067, 6.647], [4.588, 4.756, 9.682], [2.092, 6.92, 10.23], [3.941, 0.657, 10.02], [4.454, 9.202, 5.17], [7.255, 6.614, 7.43], [7.696, 7.863, 4.866], [5.873, 8.908, 7.791], [6.52, 8.774, 2.524], [8.372, 4.253, 0.039], [1.524, 1.419, 0.344], [9.544, 2.417, 0.981], [4.093, 0.539, 7.312], [3.02, 1.163, 2.41], [3.368, 8.496, 8.056], [0.772, 0.352, 7.824], [7.839, 1.608, 9.241], [0.162, 0.178, 2.468], [2.059, 6.762, 5.773], [6.402, 2.384, 5.801], [8.208, 5.475, 2.637], [3.626, 3.396, 1.125], [9.786, 6.577, 1.18], [4.467, 6.745, 4.328], [10.288, 2.834, 8.644], [7.889, 4.053, 7.658], [9.954, 9.51, 5.869], [3.877, 5.97, 1.52], [9.518, 6.109, 6.441], [2.478, 5.52, 8.15], [7.019, 5.046, 5.243], [1.935, 9.257, 1.077], [6.436, 6.285, 0.833], [2.058, 7.471, 2.768], [2.066, 9.817, 3.932], [8.15, 2.966, 3.72], [9.796, 10.102, 10.184], [4.39, 8.458, 0.699], [0.584, 7.981, 8.415], [10.362, 5.195, 8.905], [1.07, 4.18, 6.267]]}}, "run_times": ["melt and quench on the learned potential PET-MAD-S 1.6 (with VASP's single points, to correct its pressure), 6 runs (100 to 102 atoms): 4,339 to 8,632 s each on 4 vCPUs (AMD EPYC).", "r²SCAN+rVV10 relaxation in VASP, 6 runs (100 to 102 atoms): 225 to 663 s each on 16 vCPUs (AMD EPYC, Intel Xeon).", "r²SCAN response to a field in VASP, 4 runs (100 to 102 atoms): 568 to 1,089 s each on 16 vCPUs (AMD EPYC, Intel Xeon).", "r²SCAN+rVV10 force constants in VASP, 4 runs (100 to 102 atoms): 424 to 733 s each on 16 vCPUs (AMD EPYC).", "r²SCAN+rVV10 elastic constants in VASP, 6 runs (100 to 102 atoms): 633 to 1,217 s each on 16 vCPUs (AMD EPYC, Intel Xeon).", "HSE06 levels in VASP, 4 runs (100 to 102 atoms): 80 to 190 s each on 16 vCPUs (AMD EPYC, Intel Xeon).", "r²SCAN optical spectrum in VASP, 4 runs (100 to 102 atoms): 247 to 512 s each on 16 vCPUs (AMD EPYC, Intel Xeon)."]}